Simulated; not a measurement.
{"formula": "YZr2Co2", "space_group": "I4/mmm", "property": "orbital make-up of the electronic states", "method": {"name": "r²SCAN, with Löwdin's projections of the states", "program": "our DFT code", "known_error": "In our tests on 61 crystals, our DFT code and VASP agreed within 0.05 eV on a centre and 1 point on a share nine times in ten, but another choice of orbitals often changes a share by 10 to 60% of itself, and typically moves a centre by 0.1 eV, or by 0.3 for an early metal's d and 0.7 for a metal's p."}, "notes": ["Our DFT code projects the states on free atoms' orbitals, made orthogonal by Löwdin's method, and our own script averages over energy, so counts and shares are approximate.", "A shell's centre is the mean energy of the middle 80% of its filled states, over all its element's atoms, and its marks are the means around their 10% and 90% points. Its count includes its share of the bonds, so a formally empty shell has one too.", "Energies are from the Fermi level, and states are counted down to −12 eV, or −17 for Y 4d and Zr 4d. A shell may have gaps between its marks, so its centre is a mean and needn't be a level. Weight in a distant band can pull a mark far out, and the centre too.", "Densities of states are of both spins, and are converged to about 5%, except beside narrow peaks and in dips. Those at the Fermi level are averaged over about 0.1 eV, so beside a steep edge they take in its tail.", "The rest of the states lies in shells that aren't named, such as most elements' outer s, or in no orbital, as between the atoms. Most metals' empty p shells aren't projected on, so their neighbours' counts and shares take in part of that weight.", "The d shell of Y is wide enough to take in part of the neighbours' states, so its weight in the filled states and at the Fermi level can be too high.", "The remaining notes are on the crystal's structure and ground state.", "r²SCAN puts the magnetic metals Cr, Fe and Co too low in energy beside many of their compounds, so one that has been made can seem unstable, most of all where that element is among its competing phases."], "caution": "The crystal's structure or ground state is in some doubt; see the notes after the results.", "values": {"filled_shells": {"Y 4d": {"electrons_per_atom": 2.0, "centre_eV": -1.78, "lower_mark_eV": -3.4, "upper_mark_eV": -0.3}, "Zr 4d": {"electrons_per_atom": 3.2, "centre_eV": -1.77, "lower_mark_eV": -3.2, "upper_mark_eV": -0.4}, "Co 3d": {"electrons_per_atom": 7.9, "centre_eV": -1.8, "lower_mark_eV": -2.8, "upper_mark_eV": -0.9}}, "states_at_the_fermi_level_per_eV_per_atom": 0.55, "mean_states_per_eV_per_atom_in_ranges_from_the_fermi_level": {"−1.5 to 0 eV": 1.34, "−0.3 to 0 eV": 0.68, "0 to 0.3 eV": 0.49, "0 to 1.5 eV": 0.92}, "shares_at_the_fermi_level_percent": {"Zr 4d": 34, "Co 3d": 28, "Y 4d": 18, "the rest": 20}, "states_at_the_fermi_level_per_eV_per_atom_of_its_element": {"Y 4d": 0.49, "Zr 4d": 0.47, "Co 3d": 0.38}}, "structure": {"cell": {"a": 4.409, "c": 10.068}, "sites": [["Y", "2a", 0, 0, 0], ["Zr", "4d", 0, 0.5, 0.25], ["Co", "4e", 0, 0, 0.3912]], "relaxed_in": "r²SCAN", "starting_structure": "a calculated one from the Alexandria database"}, "ground_state": {"method": "r²SCAN", "program": "our DFT code", "energy_above_hull_meV_per_atom": 156, "magnetic_order": "antiferromagnetic", "kind_of_order_is_decided_in_this_method": false}, "notes_on_the_results": {"notes": ["Within 1.5 eV of the Fermi level the density of states, per eV and atom and averaged over about 0.1 eV, is highest (2.85) at the lower end of that range. Within 1.5 eV of the Fermi level it is lowest (0.47) at +0.20 eV.", "The remaining notes are on the crystal's structure and ground state.", "The magnetic order is undecided, since the lowest states are too close to rank with confidence. DFT often gives a metal weak moments that the real one lacks, so this one's may not be real."]}, "run_times": {"this_property": ["Our DFT code, r²SCAN single point with density of states (10 atoms, 256 k-points, 1,575-point k-mesh for the density of states, spin-polarised): 50 s on 16 vCPUs (AMD EPYC)."]}}